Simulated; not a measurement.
{"formula": "RbSbCl4", "space_group": "P2_1/c", "property": "Mössbauer parameters", "of": {"nucleus": "121Sb"}, "method": {"name": "r²SCAN+rVV10", "program": "dft", "known_error": "In our tests its isomer shifts missed 16 measured ones by 0.5 mm/s on average, and its quadrupole couplings missed 83 measured ones of various elements, three of them Sb's, by 10% in the median."}, "notes": ["The parameters are for atoms at rest. Velocities are for the γ ray of 37.13 keV. The coupling is eQVzz, for the ground level's tabulated quadrupole moment Q of −543 mb (Stone, IAEA, INDC(NDS)-0833, 2021).", "The isomer shift is against InSb, from the density at the nucleus by a straight line that is fitted to the measured shifts of 16 sites. In our tests that line put InSb itself at +0.47 mm/s, and not at zero. How well it ranks similar crystals hasn't been tested.", "Spin–orbit coupling is left out, which can move the gradients at and beside Sb. In our tests it moved some heavy elements' by next to nothing, and Bi's in Bi₂Se₃ by over half.", "The remaining notes are on the crystal's structure and ground state.", "The gap of a halide in r²SCAN+rVV10 is typically 25 to 35% too narrow, by our tests."], "caution": "The crystal's structure or ground state is in some doubt; see the notes after the results.", "structure": {"cell": {"a": 8.919, "b": 8.567, "c": 9.338, "beta": 99.96}, "sites": [["Rb", "4e", 0.1105, 0.2532, 0.5202], ["Sb", "4e", 0.3565, 0.6682, 0.2424], ["Cl", "4e", 0.0834, 0.5645, 0.2528], ["Cl", "4e", 0.2397, 0.5924, 0.6405], ["Cl", "4e", 0.318, 0.5644, 1.0004], ["Cl", "4e", 0.3888, 0.2007, 0.8123]], "relaxed_in": "r²SCAN+rVV10", "starting_structure": "a calculated one from the Alexandria database"}, "values": {"sites": {"Sb": {"isomer_shift_mm_per_s": -7.03, "quadrupole_coupling_mm_per_s": 9.18, "Vzz_1e21_V_per_m2": -20.9, "asymmetry": 0.19, "Vzz_axis": "at 38° to its shortest bond (to Cl)"}}}, "ground_state": {"method": "r²SCAN+rVV10", "program": "dft", "energy_above_hull_meV_per_atom": 5, "magnetic_order": "none"}, "notes_on_the_results": {"notes": ["By Löwdin's projections, Sb's valence shell holds 1.87 s and 2.02 p electrons, of which the p orbital along the axis of Vzz holds 0.78 electrons, and the two across it 0.62 each on average. These counts move charge from anions to cations, so they compare only between sites with like neighbours, and to about 0.03 electron. In our tests an imbalance of under 0.2 electron followed the gradient poorly. In a few test crystals an s electron was worth about −19 mm/s of shift, and a p electron +1.", "The remaining notes are on the crystal's structure and ground state.", "The crystal's relaxation moved far from the starting structure."]}, "run_times": {"this_property": ["r²SCAN+rVV10 single point with electric field gradients (24 atoms, 60 k-points): 25 s on 16 vCPUs (Intel Xeon).", "r²SCAN+rVV10 single point (24 atoms, 60 k-points): 29 s on 16 vCPUs (Intel Xeon).", "Together these used 14 vCPU-minutes."]}}